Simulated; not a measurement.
{"formula": "Ca5NbN5", "space_group": "Cm", "property": "infrared spectrum", "method": {"name": "r²SCAN, from the harmonic vibrations at Γ and the Born charges", "program": "dft", "known_error": "In our tests of r²SCAN on 200 measured infrared and Raman lines of 41 crystals, half of the frequencies were within 1.6% and nine in ten within 7%, soft ones worst, but no intensity was compared with a measurement."}, "notes": ["By symmetry, the optical modes are 37A′ + 26A″, seen in both Raman and infrared spectra.", "Only a few kinds of bond are examined in naming a mode's motion, so it may also stretch others.", "The lines are at their harmonic, transverse frequencies. Stability away from Γ wasn't calculated. Intensities are areas, averaged over directions and for a mole of the formula as it's written. A relative one has the largest as 100. Brackets give the direction of the field that is absorbed. Only the main shares of the kinetic energy are given."], "structure": {"cell": {"a": 11.963, "b": 6.936, "c": 8.788, "beta": 100.24}, "sites": [["Ca", "2a", 0, 0, 0], ["Ca", "2a", 0.0966, 0, 0.6746], ["Ca", "2a", 0.3665, 0, 0.3343], ["Ca", "2a", 0.5064, 0, 0.0434], ["Ca", "4b", 0.1226, 0.2413, 0.3493], ["Ca", "4b", 0.2376, 0.2552, 0.0173], ["Ca", "4b", 0.3622, 0.261, 0.6572], ["Nb", "2a", 0.6081, 0, 0.7299], ["Nb", "2a", 0.871, 0, 0.2797], ["N", "2a", 0.1835, 0, 0.1551], ["N", "2a", 0.2468, 0, 0.541], ["N", "2a", 0.5573, 0, 0.5103], ["N", "2a", 0.7035, 0, 0.2029], ["N", "2a", 0.7745, 0, 0.8067], ["N", "2a", 0.9256, 0, 0.4987], ["N", "4b", 0.0487, 0.2764, 0.833], ["N", "4b", 0.4276, 0.2741, 0.1816]], "relaxed_in": "r²SCAN", "starting_structure": "a calculated one from the Materials Project"}, "values": {"infrared_active_lines": 63, "strongest_line_cm-1": 575, "its_intensity_km_per_mol": 1708, "total_intensity_km_per_mol": 11602, "highest_polar_longitudinal_frequency_cm-1": 821, "lines": [{"frequency_cm-1": 75, "symmetry": "A′ (⊥ b)", "relative_intensity": 1, "raman_active": true, "kinetic_energy": "Ca 74%, N 21%"}, {"frequency_cm-1": 99, "symmetry": "A″ (∥ b)", "relative_intensity": 1, "raman_active": true, "kinetic_energy": "Ca 76%, N 15%"}, {"frequency_cm-1": 120, "symmetry": "A″ (∥ b)", "relative_intensity": 0, "raman_active": true, "kinetic_energy": "Ca 83%, N 17%"}, {"frequency_cm-1": 129, "symmetry": "A′ (⊥ b)", "relative_intensity": 3, "raman_active": true, "kinetic_energy": "Ca 48%, Nb 30%, N 23%"}, {"frequency_cm-1": 136, "symmetry": "A″ (∥ b)", "relative_intensity": 0, "raman_active": true, "kinetic_energy": "Ca 85%, N 15%"}, {"frequency_cm-1": 142, "symmetry": "A′ (⊥ b)", "relative_intensity": 2, "raman_active": true, "kinetic_energy": "Ca 71%"}, {"frequency_cm-1": 150, "symmetry": "A″ (∥ b)", "relative_intensity": 1, "raman_active": true, "kinetic_energy": "Nb 49%, Ca 30%, N 21%", "motion": "shifts NbN₄ groups"}, {"frequency_cm-1": 153, "symmetry": "A″ (∥ b)", "relative_intensity": 5, "raman_active": true, "kinetic_energy": "Ca 92%"}, {"frequency_cm-1": 162, "symmetry": "A′ (⊥ b)", "relative_intensity": 1, "raman_active": true, "kinetic_energy": "Ca 75%, Nb 17%"}, {"frequency_cm-1": 168, "symmetry": "A″ (∥ b)", "relative_intensity": 1, "raman_active": true, "kinetic_energy": "Ca 94%"}, {"frequency_cm-1": 171, "symmetry": "A″ (∥ b)", "relative_intensity": 0, "raman_active": true, "kinetic_energy": "Ca 86%"}, {"frequency_cm-1": 174, "symmetry": "A′ (⊥ b)", "relative_intensity": 3, "raman_active": true, "kinetic_energy": "Ca 49%, Nb 40%"}, {"frequency_cm-1": 175, "symmetry": "A′ (⊥ b)", "relative_intensity": 1, "raman_active": true, "kinetic_energy": "Ca 64%, Nb 18%, N 18%"}, {"frequency_cm-1": 179, "symmetry": "A″ (∥ b)", "relative_intensity": 3, "raman_active": true, "kinetic_energy": "Ca 93%"}, {"frequency_cm-1": 185, "symmetry": "A′ (⊥ b)", "relative_intensity": 12, "raman_active": true, "kinetic_energy": "Ca 60%, Nb 24%, N 16%"}, {"frequency_cm-1": 188, "symmetry": "A″ (∥ b)", "relative_intensity": 13, "raman_active": true, "kinetic_energy": "Ca 78%"}, {"frequency_cm-1": 189, "symmetry": "A′ (⊥ b)", "relative_intensity": 7, "raman_active": true, "kinetic_energy": "Ca 74%, Nb 17%"}, {"frequency_cm-1": 196, "symmetry": "A′ (⊥ b)", "relative_intensity": 2, "raman_active": true, "kinetic_energy": "Ca 80%"}, {"frequency_cm-1": 205, "symmetry": "A″ (∥ b)", "relative_intensity": 1, "raman_active": true, "kinetic_energy": "Ca 70%, N 24%"}, {"frequency_cm-1": 211, "symmetry": "A″ (∥ b)", "relative_intensity": 7, "raman_active": true, "kinetic_energy": "Ca 59%, Nb 27%"}, {"frequency_cm-1": 212, "symmetry": "A′ (⊥ b)", "relative_intensity": 11, "raman_active": true, "kinetic_energy": "Ca 53%, N 34%"}, {"frequency_cm-1": 218, "symmetry": "A′ (⊥ b)", "relative_intensity": 8, "raman_active": true, "kinetic_energy": "Ca 82%"}, {"frequency_cm-1": 231, "symmetry": "A′ (⊥ b)", "relative_intensity": 2, "raman_active": true, "kinetic_energy": "Ca 88%"}, {"frequency_cm-1": 236, "symmetry": "A″ (∥ b)", "relative_intensity": 9, "raman_active": true, "kinetic_energy": "Ca 70%, N 29%"}, {"frequency_cm-1": 243, "symmetry": "A′ (⊥ b)", "relative_intensity": 4, "raman_active": true, "kinetic_energy": "Ca 84%"}, {"frequency_cm-1": 250, "symmetry": "A″ (∥ b)", "relative_intensity": 3, "raman_active": true, "kinetic_energy": "N 62%, Ca 37%", "motion": "turns NbN₄ groups"}, {"frequency_cm-1": 259, "symmetry": "A′ (⊥ b)", "relative_intensity": 8, "raman_active": true, "kinetic_energy": "Ca 84%"}, {"frequency_cm-1": 267, "symmetry": "A″ (∥ b)", "relative_intensity": 0, "raman_active": true, "kinetic_energy": "Ca 89%"}, {"frequency_cm-1": 276, "symmetry": "A′ (⊥ b)", "relative_intensity": 6, "raman_active": true, "kinetic_energy": "Ca 91%"}, {"frequency_cm-1": 282, "symmetry": "A′ (⊥ b)", "relative_intensity": 14, "raman_active": true, "kinetic_energy": "Ca 80%"}, {"frequency_cm-1": 284, "symmetry": "A″ (∥ b)", "relative_intensity": 0, "raman_active": true, "kinetic_energy": "Ca 69%, N 26%"}, {"frequency_cm-1": 297, "symmetry": "A′ (⊥ b)", "relative_intensity": 3, "raman_active": true, "kinetic_energy": "Ca 48%, N 48%"}, {"frequency_cm-1": 298, "symmetry": "A″ (∥ b)", "relative_intensity": 0, "raman_active": true, "kinetic_energy": "Ca 62%, N 37%"}, {"frequency_cm-1": 301, "symmetry": "A′ (⊥ b)", "relative_intensity": 9, "raman_active": true, "kinetic_energy": "Ca 62%, N 30%"}, {"frequency_cm-1": 313, "symmetry": "A′ (⊥ b)", "relative_intensity": 36, "raman_active": true, "kinetic_energy": "Ca 59%, N 36%"}, {"frequency_cm-1": 318, "symmetry": "A″ (∥ b)", "relative_intensity": 0, "raman_active": true, "kinetic_energy": "N 77%, Ca 21%", "motion": "turns NbN₄ groups"}, {"frequency_cm-1": 323, "symmetry": "A′ (⊥ b)", "relative_intensity": 4, "raman_active": true, "kinetic_energy": "Ca 59%, N 35%"}, {"frequency_cm-1": 329, "symmetry": "A′ (⊥ b)", "relative_intensity": 6, "raman_active": true, "kinetic_energy": "N 55%, Ca 43%"}, {"frequency_cm-1": 335, "symmetry": "A″ (∥ b)", "relative_intensity": 2, "raman_active": true, "kinetic_energy": "N 94%", "motion": "turns NbN₄ groups"}, {"frequency_cm-1": 336, "symmetry": "A′ (⊥ b)", "relative_intensity": 22, "raman_active": true, "kinetic_energy": "Ca 61%, N 39%"}, {"frequency_cm-1": 340, "symmetry": "A′ (⊥ b)", "relative_intensity": 23, "raman_active": true, "kinetic_energy": "N 73%, Ca 24%"}, {"frequency_cm-1": 346, "symmetry": "A″ (∥ b)", "relative_intensity": 53, "raman_active": true, "kinetic_energy": "N 82%, Ca 16%"}, {"frequency_cm-1": 365, "symmetry": "A′ (⊥ b)", "relative_intensity": 3, "raman_active": true, "kinetic_energy": "N 79%, Ca 19%"}, {"frequency_cm-1": 371, "symmetry": "A″ (∥ b)", "relative_intensity": 13, "raman_active": true, "kinetic_energy": "N 86%"}, {"frequency_cm-1": 376, "symmetry": "A″ (∥ b)", "relative_intensity": 6, "raman_active": true, "kinetic_energy": "N 91%", "motion": "bends NbN₄ groups"}, {"frequency_cm-1": 389, "symmetry": "A′ (⊥ b)", "relative_intensity": 0, "raman_active": true, "kinetic_energy": "N 87%", "motion": "bends NbN₄ groups"}, {"frequency_cm-1": 393, "symmetry": "A′ (⊥ b)", "relative_intensity": 3, "raman_active": true, "kinetic_energy": "N 86%"}, {"frequency_cm-1": 402, "symmetry": "A″ (∥ b)", "relative_intensity": 0, "raman_active": true, "kinetic_energy": "N 88%", "motion": "bends NbN₄ groups"}, {"frequency_cm-1": 403, "symmetry": "A′ (⊥ b)", "relative_intensity": 22, "raman_active": true, "kinetic_energy": "N 86%", "motion": "bends NbN₄ groups"}, {"frequency_cm-1": 421, "symmetry": "A″ (∥ b)", "relative_intensity": 0, "raman_active": true, "kinetic_energy": "N 97%", "motion": "bends NbN₄ groups"}, {"frequency_cm-1": 437, "symmetry": "A′ (⊥ b)", "relative_intensity": 24, "raman_active": true, "kinetic_energy": "N 87%", "motion": "bends NbN₄ groups"}, {"frequency_cm-1": 443, "symmetry": "A′ (⊥ b)", "relative_intensity": 11, "raman_active": true, "kinetic_energy": "N 92%"}, {"frequency_cm-1": 465, "symmetry": "A′ (⊥ b)", "relative_intensity": 14, "raman_active": true, "kinetic_energy": "N 90%"}, {"frequency_cm-1": 477, "symmetry": "A′ (⊥ b)", "relative_intensity": 4, "raman_active": true, "kinetic_energy": "N 94%"}, {"frequency_cm-1": 494, "symmetry": "A″ (∥ b)", "relative_intensity": 3, "raman_active": true, "kinetic_energy": "N 97%"}, {"frequency_cm-1": 573, "symmetry": "A′ (⊥ b)", "relative_intensity": 27, "raman_active": true, "kinetic_energy": "N 81%, Nb 18%", "motion": "stretches Nb–N antisymmetrically"}, {"frequency_cm-1": 575, "symmetry": "A″ (∥ b)", "relative_intensity": 100, "raman_active": true, "kinetic_energy": "N 83%, Nb 17%", "motion": "stretches Nb–N antisymmetrically"}, {"frequency_cm-1": 580, "symmetry": "A′ (⊥ b)", "relative_intensity": 68, "raman_active": true, "kinetic_energy": "N 81%, Nb 17%", "motion": "stretches Nb–N antisymmetrically"}, {"frequency_cm-1": 600, "symmetry": "A″ (∥ b)", "relative_intensity": 3, "raman_active": true, "kinetic_energy": "N 82%, Nb 16%", "motion": "stretches Nb–N antisymmetrically"}, {"frequency_cm-1": 671, "symmetry": "A′ (⊥ b)", "relative_intensity": 23, "raman_active": true, "kinetic_energy": "N 84%", "motion": "stretches Nb–N antisymmetrically"}, {"frequency_cm-1": 693, "symmetry": "A′ (⊥ b)", "relative_intensity": 44, "raman_active": true, "kinetic_energy": "N 86%", "motion": "stretches Nb–N antisymmetrically"}, {"frequency_cm-1": 778, "symmetry": "A′ (⊥ b)", "relative_intensity": 5, "raman_active": true, "kinetic_energy": "N 98%", "motion": "stretches Nb–N symmetrically"}, {"frequency_cm-1": 807, "symmetry": "A′ (⊥ b)", "relative_intensity": 15, "raman_active": true, "kinetic_energy": "N 97%", "motion": "stretches Nb–N"}]}, "ground_state": {"method": "r²SCAN", "program": "dft", "energy_above_hull_meV_per_atom": 18, "magnetic_order": "none"}, "notes_on_the_results": {"notes": ["The Born charges, as means over directions and each element's atoms, are 2.28 for Ca, 2.94 for Nb and −2.86 for N. A line's dipole needn't follow from the mean Born charges, since their principal values run from 1.46 to 3.10 for Ca and from −4.37 to −1.88 for N.", "The remaining notes are on the crystal's structure and ground state.", "The crystal lies 18 meV per atom above another structure of this formula, one built by analogy with a form of Sr₅NbN₅, in space group Pbcm.", "At its size, the gap in r²SCAN is typically 20 to 40% too narrow, by our tests, and can be under half the real one."]}, "run_times": {"this_property": ["r²SCAN DFPT Γ-point phonons, permittivity and Born charges with their ground state (22 atoms, 72 k-points, further k-points of its own for the field's response): 4.1 min on 16 vCPUs (Intel Xeon)."]}}